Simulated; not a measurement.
{"formula": "Ca2Fe2O5", "space_group": "Ima2", "property": "altermagnetism and spin splitting", "method": {"name": "r²SCAN+U (U = 2.5 eV on Fe)", "program": "dft", "known_error": "Its classing of a given order agreed with a second analysis for all 137 antiferromagnets in our tests, so it is as sure as the calculated order and structure."}, "notes": ["The remaining notes are on the crystal's structure and ground state.", "In our tests on oxides, the gap in r²SCAN with a U missed measured ones by 0.5 eV on average, and was about as often too wide as too narrow.", "r²SCAN+U can choose the wrong magnetic order, or give one to a crystal that really has none."], "values": {"is_altermagnet": false, "largest_spin_moment_within_a_sphere_μB": 3.87, "best_other_order_less_best_altermagnet_meV_per_magnetic_atom": -36}, "measured": ["Measured on Ca2Fe2O5 (Pnma): ordered moment 4.5 μB (for Fe, 4.2 K)."], "structure": {"cell": {"a": 14.662, "b": 5.623, "c": 5.425}, "sites": [["Ca", "8c", 0.107, 0.0264, 0], ["Fe", "4a", 0, 0, 0.4863], ["Fe", "4b", 0.25, 0.5679, 0.0356], ["O", "4b", 0.25, 0.6236, 0.3852], ["O", "8c", 0.0158, 0.7455, 0.2377], ["O", "8c", 0.1405, 0.0738, 0.4543]], "relaxed_in": "r²SCAN+U (U = 2.5 eV on Fe)", "starting_structure": "a calculated one from the Materials Project"}, "ground_state": {"method": "r²SCAN+U", "program": "dft", "energy_above_hull_meV_per_atom": 0, "magnetic_order": "antiferromagnetic"}, "notes_on_the_results": {"notes": ["In the calculated order, spins are opposed in all of the Fe2–Fe2 pairs at 3.40 Å and in all of the Fe1–Fe2 pairs at 3.70 Å. An element's sites are numbered as they come in the structure. The real crystal's pattern can be another.", "It isn't an altermagnet, since a translation takes one spin's atoms to the other's, which makes the two spins' bands the same at every k-point. Of the orders that were searched, the best altermagnet lies 36 meV per Fe higher. That compares the best order of each sort on the structure and k-points of the search's rougher runs, and so leaves out what each gains by relaxing."]}}